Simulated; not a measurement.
{"formula": "PbZrF6", "space_group": "Fm-3m", "property": "Bader charges", "method": {"name": "r²SCAN, with Bader's analysis of the density", "program": "our DFT code", "known_error": "In our tests on over 100 crystals, our DFT code's and VASP's mean charges of an element differed by 0.01 e in the median, and by about 0.3 e at most, in perchlorates, where our DFT code's match a calculation with all the electrons."}, "notes": ["A Bader charge is not an oxidation state: in a salt it's usually smaller, and in an alloy it also counts how the atoms share the space.", "Our own script averages the atoms' charges, and gives any maximum of the density on a bond between two like atoms of a non-metal or metalloid to those atoms.", "The values leave out spin–orbit coupling.", "The remaining notes are on the crystal's structure and ground state.", "The gap of a halide in r²SCAN is typically 25 to 35% too narrow, by our tests.", "With spin–orbit coupling a gap in r²SCAN is usually too narrow, so it needn't be nearer the real one than the gap without."], "caution": "The crystal's structure or ground state is in some doubt; see the notes after the results.", "structure": {"cell": {"a": 8.946}, "sites": [["Pb", "4a", 0, 0, 0], ["Zr", "4b", 0.5, 0.5, 0.5], ["F", "24e", 0.2746, 0, 0]], "relaxed_in": "r²SCAN", "starting_structure": "a calculated one from the Open Quantum Materials Database"}, "values": {"mean_charges_e": {"Pb": 1.7, "Zr": 2.9, "F": -0.77}, "mean_basin_volumes_Å3": {"Pb": 22.9, "Zr": 9.9, "F": 17.8}}, "ground_state": {"method": "r²SCAN", "program": "our DFT code", "energy_above_hull_meV_per_atom": 67, "magnetic_order": "none"}, "notes_on_the_results": {"notes": ["The basins leave out 22% of the cell, where the density is under 0.001 electrons per bohr³.", "The remaining notes are on the crystal's structure and ground state.", "The crystal lies 67 meV per atom above another structure of this formula, one from the Materials Project in space group Cmme."]}, "run_times": {"this_property": ["Our DFT code, r²SCAN single point with Bader charges (8 atoms, 6×6×6 k-mesh): 8 s on 4 vCPUs (Intel Xeon)."]}}